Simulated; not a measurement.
{"material": "amorphous SiO₂/largely crystalline HfO₂ with an oxide layer of 75% Ti and 25% Sr", "family": "dipole layers between amorphous silica and largely crystalline hafnia", "design": {"dopant": "Ti", "codopant": "Sr", "share": 25}, "added_cations_1e14_per_cm2": {"Sr": 1.81, "Ti": 5.44}, "method": "Learned potentials made this structure. NEP89 quenched the two films, and PET-MAD relaxed them, and then, with every mass set to 25 u, melted the middle of the stack at 5000 K, held it at 3200 K for 4.5 ps, cooled it to 1400 K in 9 ps and then to 100 K, and relaxed it. r²SCAN at 500 eV (PAW, Γ point, dipole correction) then relaxed it for up to 12 steps, towards 0.12 eV/Å. Atoms tagged 0 stayed where the potentials put them, and those tagged 2 moved as one body. The undoped stacks' and crystalline oxides' values were calculated beforehand in the DFT code, with the same PAW files. A threshold shift is the vacuum step of a blank, which is the same stack with a layer of HfO₂, less this stack's.", "check_against_measurements": "This method missed its check: for six elements, differences between mean shifts were 0.32 V off, where 0.25 was allowed and predicting no change gives 0.44. That supports a large change's direction, and not its size. The other quantities are unchecked. Measured with Sr alone, in other stacks: the most negative of five caps of unknown dose (Kirsch et al., Applied Physics Letters, 2008), whose shifts were 0.25 to 0.6 V in size (Sivasubramani et al., VLSI Symposium 2007). Measured with Ti alone, in other stacks: about +0.25 V for 1 nm of its oxide (Maeng et al., Applied Physics Letters 96, 082905, 2010).", "limits": "There is no silicon channel, gate metal or fixed charge, and the layer was put at the interface by hand. The potentials have no explicit long-range electrostatics. PET-MAD's energies favour large dipoles more than r²SCAN's do, so it probably exaggerates differences between layers. The slab's free faces can set its gap. The melt's height is fixed by an assumed volume for each oxide, which the added thickness mostly repeats.", "note": "This is one small glass. Its step scatters from glass to glass by 0.6 to 1.2 V, depending on the layer, so only the mean of many is a prediction. A state's shares are as the DFT code divides it among the atoms, and another division would give other shares.", "zero_of_the_shifts": "The blank only adds HfO₂ to HfO₂, which should shift nothing, yet its vacuum step lies 0.26 ± 0.05 V from that of the stack with no layer, for an unknown cause. So the zero of these shifts is unsure by about that much, and those from the blank were mostly more negative than the measured ones.", "threshold_shift_of_all_cells_V": {"mean": -0.443, "standard_error": 0.079, "cells": 128, "mean_from_the_stack_with_no_layer": -0.178}, "r2SCAN": {"vacuum_step_hafnia_less_silica_eV": -1.699, "slab_gap_eV": 3.352, "highest_filled_state_shares": {"O": 0.95, "Si": 0.0, "Hf": 0.05, "Ti": 0.0, "Sr": 0.0}, "lowest_empty_state_shares": {"O": 0.19, "Si": 0.0, "Hf": 0.04, "Ti": 0.77, "Sr": 0.0}, "threshold_shift_V": 0.004, "largest_force_left_eV_per_angstrom": 0.085, "dopants": {"Sr": {"effective_coordination_number": 4.67, "oxygen_bond_angstrom": 2.57, "share_of_its_oxygens_on_Si": 0.44, "share_of_its_oxygens_on_Hf": 0.44}, "Ti": {"effective_coordination_number": 4.24, "oxygen_bond_angstrom": 1.857, "share_of_its_oxygens_on_Si": 0.33, "share_of_its_oxygens_on_Hf": 0.62}}, "Si_O_Si_bridges": 43, "oxygens_on_one_Si": 10, "O_O_bonds": 0}, "structure_from_the_learned_potentials": {"cell_angstrom": [10.5, 10.5, 29.0], "elements": "O O O O O Si Si O O O O O O O Si O O Si O O O Si Si Si Si O O Si O O O Si O Si O O O O O O O Si O O O Si O Si O O Si Si O O Si O Si O O Si Si O O O Si O Si O O Si O Si O O O O Hf Hf O Hf Hf O O O O O O O O Hf O O Hf Hf O Hf O Hf Hf O O O Hf O Hf Hf O Hf O Hf O O O O Hf O Hf Hf O Hf O Hf O Hf O O O O O O O O O O O O O O O Hf Hf Hf O O O O O Ti O O Ti Sr Sr Ti O Ti Ti Ti O O O O O O O O", "tags": "0001000011000001111000010111010011111001001001101011111011010011100111102112122122111112222121222111112112221121221212221112111222121122212121121111111111111111111111", "positions_angstrom": [[8.595, 2.858, 5.219], [7.49, 2.323, 7.529], [4.572, 2.184, 7.814], [5.395, 8.937, 15.318], [8.938, 7.068, 8.47], [7.246, 3.088, 6.12], [4.482, 1.883, 6.224], [7.182, 4.684, 6.403], [7.376, 2.942, 11.502], [3.942, 0.112, 9.799], [0.291, 10.341, 7.884], [3.583, 8.041, 5.767], [9.866, 8.601, 6.177], [5.073, 6.066, 6.331], [10.054, 2.414, 5.821], [9.23, 4.364, 12.266], [4.868, 6.106, 11.906], [4.181, 1.679, 9.399], [2.829, 2.294, 10.095], [5.875, 2.416, 5.54], [7.478, 7.368, 6.369], [3.532, 6.531, 6.371], [8.811, 2.454, 8.451], [4.787, 7.751, 11.825], [6.568, 6.095, 6.906], [8.861, 3.694, 9.492], [0.885, 3.061, 11.596], [0.612, 5.082, 15.149], [2.935, 6.519, 7.892], [3.496, 4.92, 9.867], [10.207, 0.818, 5.483], [3.209, 9.513, 6.355], [1.796, 4.701, 16.247], [10.142, 9.024, 11.769], [0.755, 9.835, 12.565], [3.441, 3.796, 12.209], [8.965, 1.137, 9.342], [2.65, 5.409, 5.558], [6.499, 6.269, 8.527], [5.384, 2.11, 10.369], [4.184, 0.282, 5.979], [2.167, 3.931, 6.098], [1.07, 5.966, 9.572], [8.343, 9.506, 7.996], [10.048, 2.59, 7.431], [7.695, 6.771, 9.508], [5.82, 1.614, 13.147], [9.527, 10.202, 8.893], [7.79, 5.66, 10.666], [0.786, 3.398, 5.395], [3.56, 5.244, 11.458], [2.401, 2.542, 11.652], [9.941, 9.514, 10.251], [4.503, 8.176, 10.274], [1.358, 7.066, 10.752], [2.064, 4.099, 7.733], [3.375, 9.12, 9.539], [2.474, 1.496, 12.892], [1.741, 9.798, 5.759], [8.304, 4.14, 10.956], [8.673, 8.107, 7.201], [3.147, 9.31, 7.957], [2.007, 8.449, 10.14], [3.705, 8.378, 12.85], [7.29, 9.152, 11.503], [3.262, 2.797, 5.694], [2.335, 5.307, 8.804], [7.424, 8.212, 10.206], [6.965, 0.209, 11.248], [6.336, 1.699, 11.629], [8.642, 9.143, 12.451], [0.245, 10.005, 6.293], [3.899, 2.761, 23.714], [3.915, 4.978, 18.044], [10.143, 2.726, 20.172], [1.458, 2.76, 23.775], [6.135, 0.701, 18.861], [2.607, 4.509, 23.349], [9.107, 8.009, 21.76], [2.882, 4.753, 19.768], [0.018, 6.259, 22.25], [9.148, 9.764, 23.711], [10.355, 6.488, 20.17], [6.918, 1.162, 16.929], [3.271, 6.79, 15.226], [10.181, 3.717, 15.314], [7.83, 5.849, 19.442], [9.147, 2.764, 23.713], [6.706, 2.762, 23.768], [2.606, 1.009, 23.348], [6.387, 1.012, 21.95], [1.368, 7.166, 17.342], [7.853, 4.511, 23.342], [0.996, 8.141, 19.164], [1.457, 9.758, 23.773], [0.02, 2.761, 22.244], [9.11, 1.018, 21.757], [9.423, 0.898, 19.529], [3.276, 1.174, 19.753], [9.491, 7.885, 18.239], [6.541, 3.837, 17.632], [6.448, 7.913, 18.597], [2.606, 8.008, 23.35], [4.119, 7.674, 17.572], [10.087, 8.227, 16.284], [5.268, 6.262, 22.24], [6.383, 4.512, 21.951], [7.854, 8.01, 23.342], [1.657, 1.605, 15.762], [0.627, 2.998, 17.206], [3.859, 1.012, 21.763], [9.644, 1.541, 17.591], [6.707, 6.262, 23.766], [3.9, 9.764, 23.72], [2.324, 0.127, 17.034], [3.858, 8.015, 21.763], [8.255, 7.938, 19.702], [7.856, 1.012, 23.34], [1.135, 1.01, 21.959], [0.022, 9.759, 22.244], [5.123, 9.836, 20.123], [9.652, 4.66, 19.588], [2.61, 2.891, 20.316], [5.269, 2.761, 22.241], [2.491, 6.824, 19.735], [6.333, 6.291, 16.491], [1.103, 4.44, 18.781], [1.133, 4.512, 21.963], [1.459, 6.259, 23.781], [3.902, 6.262, 23.717], [5.113, 2.113, 19.86], [6.707, 9.762, 23.768], [1.734, 1.584, 18.327], [10.393, 9.673, 20.142], [9.104, 4.517, 21.758], [3.855, 4.515, 21.76], [9.148, 6.261, 23.722], [7.823, 10.009, 19.473], [1.135, 8.006, 21.962], [4.195, 8.084, 19.545], [5.268, 9.762, 22.245], [6.052, 5.592, 18.371], [7.692, 2.074, 19.263], [6.384, 8.012, 21.951], [4.198, 0.557, 17.875], [8.032, 8.568, 16.116], [10.385, 6.512, 15.29], [2.891, 6.302, 16.936], [0.761, 9.505, 17.482], [2.612, 9.774, 15.146], [0.88, 0.429, 14.065], [7.783, 0.095, 14.66], [3.973, 2.529, 14.405], [3.758, 8.457, 14.653], [1.168, 4.754, 13.662], [7.888, 2.65, 17.533], [10.468, 3.44, 13.143], [6.364, 8.024, 16.637], [9.294, 4.017, 17.743], [6.162, 8.413, 12.388], [0.037, 7.458, 11.582], [10.092, 1.616, 13.659], [2.361, 6.29, 11.751], [10.252, 9.81, 15.02], [5.018, 6.205, 20.11], [2.593, 9.484, 19.383]]}, "structure_after_r2SCAN": {"cell_angstrom": [10.5, 10.5, 29.0], "elements": "O O O O O Si Si O O O O O O O Si O O Si O O O Si Si Si Si O O Si O O O Si O Si O O O O O O O Si O O O Si O Si O O Si Si O O Si O Si O O Si Si O O O Si O Si O O Si O Si O O O O Hf Hf O Hf Hf O O O O O O O O Hf O O Hf Hf O Hf O Hf Hf O O O Hf O Hf Hf O Hf O Hf O O O O Hf O Hf Hf O Hf O Hf O Hf O O O O O O O O O O O O O O O Hf Hf Hf O O O O O Ti O O Ti Sr Sr Ti O Ti Ti Ti O O O O O O O O", "tags": "0001000011000001111000010111010011111001001001101011111011010011100111102112122122111112222121222111112112221121221212221112111222121122212121121111111111111111111111", "positions_angstrom": [[8.595, 2.858, 5.219], [7.49, 2.323, 7.529], [4.572, 2.184, 7.814], [5.354, 9.346, 15.16], [8.938, 7.068, 8.47], [7.246, 3.088, 6.12], [4.482, 1.883, 6.224], [7.182, 4.684, 6.403], [7.492, 2.929, 11.49], [4.017, 0.123, 9.787], [0.291, 10.341, 7.884], [3.583, 8.041, 5.767], [9.866, 8.601, 6.177], [5.073, 6.066, 6.331], [10.054, 2.414, 5.821], [9.279, 4.497, 12.173], [4.974, 6.178, 11.865], [4.25, 1.682, 9.385], [2.923, 2.323, 10.079], [5.875, 2.416, 5.54], [7.478, 7.368, 6.369], [3.532, 6.531, 6.371], [8.811, 2.454, 8.451], [4.856, 7.818, 11.771], [6.568, 6.095, 6.906], [8.871, 3.724, 9.448], [1.037, 3.284, 11.518], [0.59, 5.422, 14.965], [2.935, 6.519, 7.892], [3.532, 4.937, 9.842], [10.207, 0.818, 5.483], [3.209, 9.513, 6.355], [1.73, 5.091, 16.113], [10.218, 9.08, 11.75], [0.802, 10.017, 12.44], [3.582, 3.866, 12.189], [8.98, 1.142, 9.351], [2.65, 5.409, 5.558], [6.499, 6.269, 8.527], [5.485, 2.116, 10.32], [4.184, 0.282, 5.979], [2.167, 3.931, 6.098], [1.102, 5.993, 9.608], [8.343, 9.506, 7.996], [10.048, 2.59, 7.431], [7.691, 6.782, 9.501], [5.946, 1.619, 13.093], [9.527, 10.202, 8.893], [7.747, 5.658, 10.641], [0.786, 3.398, 5.395], [3.672, 5.309, 11.418], [2.512, 2.675, 11.606], [9.955, 9.465, 10.214], [4.585, 8.189, 10.205], [1.441, 7.111, 10.761], [2.064, 4.099, 7.733], [3.433, 9.139, 9.524], [2.541, 1.61, 12.829], [1.741, 9.798, 5.759], [8.331, 4.173, 10.91], [8.673, 8.107, 7.201], [3.147, 9.31, 7.957], [2.068, 8.493, 10.141], [3.758, 8.553, 12.713], [7.371, 9.155, 11.518], [3.262, 2.797, 5.694], [2.335, 5.307, 8.804], [7.466, 8.213, 10.219], [7.065, 0.21, 11.214], [6.438, 1.697, 11.566], [8.728, 9.176, 12.451], [0.245, 10.005, 6.293], [3.85, 3.247, 23.512], [3.864, 5.401, 17.898], [10.079, 3.205, 19.966], [1.408, 3.246, 23.572], [6.097, 1.172, 18.636], [2.557, 4.996, 23.146], [9.058, 8.496, 21.558], [2.806, 5.213, 19.604], [-0.031, 6.745, 22.048], [9.098, 10.251, 23.508], [10.294, 6.967, 19.972], [6.872, 1.649, 16.696], [3.186, 7.186, 15.088], [10.172, 4.044, 15.138], [7.774, 6.333, 19.222], [9.098, 3.25, 23.51], [6.656, 3.248, 23.565], [2.556, 1.496, 23.146], [6.337, 1.498, 21.747], [1.272, 7.53, 17.2], [7.803, 4.998, 23.139], [0.935, 8.592, 18.995], [1.408, 10.244, 23.571], [-0.029, 3.248, 22.042], [9.06, 1.504, 21.554], [9.371, 1.373, 19.326], [3.246, 1.649, 19.563], [9.426, 8.344, 18.051], [6.512, 4.327, 17.464], [6.413, 8.402, 18.336], [2.557, 8.495, 23.148], [4.035, 8.069, 17.414], [10.086, 8.548, 16.108], [5.219, 6.748, 22.038], [6.333, 4.998, 21.748], [7.804, 8.497, 23.14], [1.65, 1.987, 15.627], [0.608, 3.405, 17.036], [3.81, 1.498, 21.56], [9.581, 1.981, 17.386], [6.657, 6.748, 23.563], [3.85, 10.25, 23.517], [2.279, 0.526, 16.897], [3.808, 8.502, 21.561], [8.194, 8.409, 19.503], [7.806, 1.498, 23.137], [1.085, 1.497, 21.756], [-0.028, 10.246, 22.041], [5.077, 10.319, 19.915], [9.596, 5.136, 19.374], [2.565, 3.348, 20.144], [5.219, 3.248, 22.039], [2.441, 7.284, 19.568], [6.276, 6.73, 16.264], [1.053, 4.9, 18.617], [1.083, 4.998, 21.76], [1.41, 6.745, 23.578], [3.853, 6.748, 23.514], [5.075, 2.582, 19.647], [6.658, 10.249, 23.566], [1.66, 1.982, 18.184], [10.344, 10.148, 19.939], [9.055, 5.004, 21.555], [3.806, 5.002, 21.558], [9.098, 6.747, 23.519], [7.776, 10.482, 19.245], [1.085, 8.492, 21.759], [4.142, 8.561, 19.349], [5.219, 10.249, 22.042], [5.988, 6.084, 18.152], [7.639, 2.539, 19.045], [6.335, 8.499, 21.749], [4.164, 1.032, 17.654], [8.063, 8.969, 15.852], [10.348, 6.842, 15.094], [2.816, 6.7, 16.797], [0.738, 9.872, 17.296], [2.661, 10.207, 14.982], [0.982, 0.67, 13.887], [8.005, 0.568, 14.484], [4.148, 2.418, 14.41], [3.743, 8.809, 14.496], [1.194, 5.065, 13.515], [7.843, 3.13, 17.322], [10.572, 3.666, 13.038], [6.411, 8.466, 16.397], [9.265, 4.465, 17.539], [6.221, 8.447, 12.39], [0.168, 7.525, 11.657], [10.166, 1.86, 13.53], [2.503, 6.376, 11.717], [10.349, 10.097, 14.866], [5.004, 6.717, 19.916], [2.552, 9.95, 19.166]]}, "run_times": ["melt and quench of 2 cells with the learned potential PET-MAD, 64 runs (166 atoms): 2,059 to 6,243 s each on 4 vCPUs (AMD EPYC, Intel Xeon).", "r²SCAN relaxation, 128 runs (166 atoms): 95 to 902 s each on 16 vCPUs (AMD EPYC, Intel Xeon).", "HSE06 single point, 4 runs (166 atoms): 474 to 616 s each on 16 vCPUs (AMD EPYC)."]}